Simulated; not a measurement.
{"formula": "Zr3RhIr2Zn3", "space_group": "P-62m", "property": "plasma frequency and Fermi velocity", "method": {"name": "r²SCAN", "program": "The DFT code and BoltzTraP2 26.3.1", "known_error": "In our tests on 28 metals, its plasma frequencies missed the measured ones by 13% in the median and were mostly too high, most of all in the magnets Fe and FeSn, at 1.7 and 2.6 times the measured."}, "notes": ["BoltzTraP2 interpolated the bands from 1885 irreducible k-points. The sums over the Fermi surface are at 300 K, without spin–orbit coupling. The plasma frequency is Drude's, unscreened. All electrons are taken to have one mean free path λ, which isn't calculated. Correlations that make electrons heavier are left out."], "structure": {"cell": {"a": 7.351, "c": 3.218}, "sites": [["Zr", "3f", 0.389, 0, 0], ["Rh", "1a", 0, 0, 0], ["Ir", "2d", "1/3", "2/3", 0.5], ["Zn", "3g", 0.7246, 0, 0.5]], "relaxed_in": "r²SCAN", "starting_structure": "a calculated one from the Open Quantum Materials Database"}, "values": {"plasma_frequency_eV": 3.43, "rms_fermi_velocity_1e5_m_per_s": 3.0, "resistivity_times_mean_free_path_1e-16_ohm_m2": 13.5, "lowest_plasma_frequency_eV": 3.21, "highest_plasma_frequency_eV": 3.54, "resistivity_times_mean_free_path_along_best_axis_1e-16_ohm_m2": 12.3, "resistivity_times_mean_free_path_along_worst_axis_1e-16_ohm_m2": 16.5}, "ground_state": {"method": "r²SCAN", "program": "dft", "energy_above_hull_meV_per_atom": 63, "magnetic_order": "none"}, "notes_on_the_results": {"notes": ["The plasma frequency is 3.54 eV in the ab plane and 3.21 along c, with a root mean square of 3.43. On their own k-mesh, these sums have 0.84 states per eV and atom at the Fermi level.", "The resistivity times λ is 12.3 × 10⁻¹⁶ Ω m² in the ab plane and 16.5 along c, with a harmonic mean of 13.5."]}, "run_times": {"this_property": ["r²SCAN single point with band energies, 2 runs (9 atoms, 324 k-points): 21 s (bands at 64 k-points) and 29 s (bands at 132 k-points) on 4 vCPUs (AMD EPYC).", "r²SCAN single point with band energies, 8 runs (9 atoms, 324 k-points): from 15 s (bands at 315 k-points) to 27 s (bands at 943 k-points) on 16 vCPUs (AMD EPYC), summing to 2.8 min.", "BoltzTraP2, band interpolation and Boltzmann transport, 5 runs (9 atoms, 8 bands): from 4 s (64 irreducible k-points) to 30 s (1,885 irreducible k-points) on 4 vCPUs (AMD EPYC), summing to 51 s.", "Together these used 51 vCPU-minutes."]}}